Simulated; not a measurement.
{"formula": "BaCu4SeS2", "space_group": "P4/mmm", "property": "Bader charges", "method": {"name": "r²SCAN, with Bader's analysis of the density", "program": "our DFT code", "known_error": "In our tests on over 100 crystals, our DFT code's and VASP's mean charges of an element differed by 0.01 e in the median, and by about 0.3 e at most, in perchlorates, where our DFT code's match a calculation with all the electrons."}, "notes": ["A Bader charge is not an oxidation state: in a salt it's usually smaller, and in an alloy it also counts how the atoms share the space.", "Our own script averages the atoms' charges, and gives any maximum of the density on a bond between two like atoms of a non-metal or metalloid to those atoms.", "The remaining notes are on the crystal's structure and ground state.", "r²SCAN puts Cu's and Ag's filled d levels too high, so such a compound's gap is typically 0.6 to 1.1 eV too narrow, and can close."], "values": {"mean_charges_e": {"Ba": 1.41, "Cu": 0.42, "Se": -0.84, "S": -1.13}, "mean_basin_volumes_Å3": {"Ba": 25.1, "Cu": 13.0, "Se": 22.2, "S": 22.4}}, "structure": {"cell": {"a": 3.911, "c": 9.409}, "sites": [["Ba", "1a", 0, 0, 0], ["Cu", "4i", 0, 0.5, 0.3267], ["Se", "1b", 0, 0, 0.5], ["S", "2h", 0.5, 0.5, 0.1897]], "relaxed_in": "r²SCAN", "starting_structure": "a calculated one from the Alexandria database"}, "ground_state": {"method": "r²SCAN", "program": "our DFT code", "energy_above_hull_meV_per_atom": 61, "magnetic_order": "none"}, "run_times": {"this_property": ["Our DFT code, r²SCAN single point with Bader charges (8 atoms, 256 k-points): 16 s on 4 vCPUs (AMD EPYC)."]}}